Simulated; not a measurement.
{"material": "amorphous SiO₂/largely crystalline HfO₂ with an oxide layer of 75% Ga and 25% Sm", "family": "dipole layers between amorphous silica and largely crystalline hafnia", "design": {"dopant": "Ga", "codopant": "Sm", "share": 25}, "added_cations_1e14_per_cm2": {"Ga": 5.44, "Sm": 1.81}, "method": "Learned potentials made this structure. NEP89 quenched the two films, and PET-MAD relaxed them, and then, with every mass set to 25 u, melted the middle of the stack at 5000 K, held it at 3200 K for 4.5 ps, cooled it to 1400 K in 9 ps and then to 100 K, and relaxed it. r²SCAN in our DFT code at 500 eV (PAW, Γ point, dipole correction) then relaxed it for up to 12 steps, towards 0.12 eV/Å. Atoms tagged 0 stayed where the potentials put them, and those tagged 2 moved as one body. The undoped stacks' and crystalline oxides' values were calculated beforehand in our DFT code, with the same PAW files. A threshold shift is the vacuum step of a blank, which is the same stack with a layer of HfO₂, less this stack's. The learned potential is poor for open 4f shells, so it melted Y in place of Sm, and only the DFT relaxation tells the two apart. There Sm is trivalent, with its 4f electrons held in the core, so their levels are left out of the gap.", "check_against_measurements": "This method missed its check: for six elements, differences between mean shifts were 0.32 V off, where 0.25 was allowed and predicting no change gives 0.44. That supports a large change's direction, and not its size. The other quantities are unchecked. No measured shift was compared for Ga. No measured shift was compared for Sm.", "limits": "There is no silicon channel, gate metal or fixed charge, and the layer was put at the interface by hand. The potentials have no explicit long-range electrostatics. PET-MAD's energies favour large dipoles more than r²SCAN's do, so it probably exaggerates differences between layers. The slab's free faces can set its gap. The melt's height is fixed by an assumed volume for each oxide, which the added thickness mostly repeats.", "note": "This is one small glass. Its step scatters from glass to glass by 0.6 to 1.2 V, depending on the layer, so only the mean of many is a prediction. A state's shares are as our DFT code divides it among the atoms, and another division would give other shares.", "caution": "Some of these results are doubtful; see the notes after them.", "zero_of_the_shifts": "The blank only adds HfO₂ to HfO₂, which should shift nothing, yet its vacuum step lies 0.26 ± 0.05 V from that of the stack with no layer, for an unknown cause. So the zero of these shifts is unsure by about that much, and those from the blank were mostly more negative than the measured ones. This layer's mean shift is negative from the blank and positive from the stack with no layer, so the calculation doesn't show which way it moves a threshold.", "threshold_shift_of_all_cells_V": {"mean": -0.118, "standard_error": 0.086, "cells": 127, "mean_from_the_stack_with_no_layer": 0.145}, "r2SCAN": {"vacuum_step_hafnia_less_silica_eV": -0.157, "slab_gap_eV": 3.926, "highest_filled_state_shares": {"O": 0.95, "Si": 0.0, "Hf": 0.05, "Ga": 0.0, "Sm": 0.0}, "lowest_empty_state_shares": {"O": 0.64, "Si": 0.2, "Hf": 0.05, "Ga": 0.09, "Sm": 0.02}, "threshold_shift_V": -1.238, "largest_force_left_eV_per_angstrom": 0.519, "dopants": {"Ga": {"effective_coordination_number": 4.0, "oxygen_bond_angstrom": 1.876, "share_of_its_oxygens_on_Si": 0.35, "share_of_its_oxygens_on_Hf": 0.65}, "Sm": {"effective_coordination_number": 4.51, "oxygen_bond_angstrom": 2.309, "share_of_its_oxygens_on_Si": 0.22, "share_of_its_oxygens_on_Hf": 0.78}}, "Si_O_Si_bridges": 41, "oxygens_on_one_Si": 14, "O_O_bonds": 0}, "structure_from_the_learned_potentials": {"cell_angstrom": [10.5, 10.5, 29.0], "elements": "O O Si O Si O O O O O Si Si O O O O O O O Si O O Si O O O O O Si O O O O Si O Si O Si O O Si O O O Si O O O Si O Si Si Si Si Si O O O O O O O O O Si Si Si Si O Si O Si O O O Hf O O O O O O O Hf Hf O O O O O Hf Hf O O O O O O Hf Hf O O Hf O Hf O O Hf Hf O Hf Hf O O Hf O Hf O O Hf O O O O O O Hf O Hf O O Hf O O O Hf O Hf Hf O O Hf Hf O O Ga O Ga O O O O Sm O Ga O O Ga O O Ga Sm O Ga", "tags": "11101100100001111100010011001010101110101001101101000000001100000111111121221212111222211121221111211111122112211222122221212222112211121122211211111111111111111111", "positions_angstrom": [[4.468, 2.484, 10.34], [10.305, 4.751, 9.678], [1.186, 0.761, 9.359], [2.556, 7.418, 8.781], [9.024, 1.441, 15.692], [5.862, 9.845, 15.308], [2.048, 0.667, 7.954], [3.734, 3.728, 6.02], [1.254, 9.7, 9.855], [0.396, 8.59, 7.736], [4.088, 7.032, 8.43], [5.14, 9.681, 6.901], [4.251, 5.845, 7.343], [7.855, 0.571, 16.426], [5.385, 0.549, 11.946], [9.926, 5.049, 14.842], [0.428, 7.274, 10.073], [0.292, 7.126, 16.49], [7.866, 5.01, 7.631], [4.957, 4.532, 6.705], [5.914, 10.472, 8.103], [8.364, 10.335, 9.211], [1.022, 4.642, 8.594], [4.654, 8.32, 7.641], [7.33, 1.63, 10.664], [6.341, 9.078, 10.278], [7.579, 8.41, 7.932], [7.849, 2.363, 8.371], [6.204, 0.612, 16.224], [9.134, 9.117, 5.859], [7.829, 7.658, 16.573], [1.551, 3.405, 7.682], [7.083, 4.262, 10.055], [1.189, 8.236, 9.084], [7.121, 8.998, 12.672], [10.158, 6.025, 10.724], [4.682, 8.38, 11.941], [7.139, 3.821, 8.451], [3.624, 6.071, 12.146], [9.204, 5.132, 5.488], [2.909, 3.074, 10.58], [6.347, 9.361, 5.826], [3.873, 10.435, 6.228], [2.346, 4.404, 9.717], [5.862, 9.481, 11.771], [7.524, 7.031, 5.745], [6.239, 6.082, 11.847], [10.159, 1.467, 9.467], [2.306, 0.413, 6.37], [2.012, 1.758, 10.31], [7.704, 5.474, 6.083], [7.001, 9.549, 8.926], [0.225, 5.644, 5.876], [2.143, 3.384, 6.14], [7.676, 8.526, 6.306], [5.615, 3.677, 7.922], [6.231, 4.824, 5.676], [2.024, 1.841, 5.637], [4.836, 6.695, 9.806], [0.392, 5.728, 12.137], [0.423, 7.21, 5.42], [0.58, 5.734, 7.47], [1.295, 9.807, 5.704], [1.266, 4.502, 5.311], [0.193, 8.676, 6.145], [4.773, 6.829, 11.421], [6.898, 4.503, 11.663], [8.511, 1.395, 9.487], [0.656, 9.126, 14.904], [8.358, 3.584, 17.631], [5.948, 3.248, 12.203], [5.797, 1.972, 11.178], [9.168, 6.846, 21.854], [0.402, 0.112, 20.062], [7.419, 9.598, 23.628], [5.672, 8.309, 23.248], [3.682, 2.404, 16.513], [2.173, 4.326, 21.664], [3.962, 5.596, 19.963], [3.923, 1.916, 23.686], [4.282, 3.206, 19.2], [4.68, 5.628, 17.117], [10.011, 9.83, 17.879], [9.175, 3.067, 23.252], [0.42, 0.482, 22.153], [5.677, 4.317, 21.667], [0.424, 1.916, 23.681], [2.104, 5.459, 17.982], [0.595, 5.286, 20.034], [7.453, 0.226, 19.949], [9.17, 8.31, 23.246], [1.214, 8.909, 16.864], [3.916, 9.6, 23.622], [7.42, 7.158, 23.674], [7.253, 8.311, 19.797], [2.155, 10.498, 17.963], [8.765, 7.443, 13.805], [1.812, 2.471, 18.838], [7.42, 5.727, 22.148], [5.334, 3.887, 16.339], [5.555, 7.883, 18.12], [8.914, 5.114, 17.772], [3.639, 7.019, 18.287], [8.601, 3.012, 16.007], [0.148, 6.19, 18.317], [3.918, 7.16, 23.674], [3.921, 4.355, 23.62], [3.645, 1.513, 18.249], [5.623, 9.508, 19.468], [0.416, 9.601, 23.618], [3.919, 5.729, 22.148], [2.359, 4.283, 19.566], [6.998, 5.52, 19.842], [7.425, 1.914, 23.689], [3.921, 0.482, 22.16], [0.422, 4.356, 23.615], [0.29, 1.24, 18.324], [5.674, 9.568, 21.669], [2.171, 6.848, 21.85], [5.675, 3.064, 23.254], [2.174, 1.596, 21.866], [6.8, 4.788, 15.43], [5.67, 6.842, 21.858], [5.795, 7.18, 14.329], [2.168, 9.572, 21.664], [9.173, 4.321, 21.664], [2.174, 3.068, 23.25], [5.674, 1.593, 21.872], [7.124, 8.35, 14.92], [9.308, 1.01, 14.16], [9.171, 1.596, 21.868], [7.422, 0.479, 22.161], [9.302, 2.544, 18.438], [9.304, 7.465, 19.008], [3.958, 0.404, 20.01], [2.17, 8.312, 23.243], [8.648, 6.549, 10.854], [8.985, 9.423, 19.62], [0.42, 5.731, 22.142], [7.425, 4.354, 23.622], [9.165, 9.571, 21.668], [7.386, 6.89, 18.36], [0.092, 6.797, 14.533], [0.421, 7.16, 23.67], [5.441, 0.428, 17.712], [0.565, 0.406, 14.407], [8.126, 4.539, 12.683], [2.104, 5.192, 12.585], [1.944, 6.134, 14.17], [1.497, 7.95, 18.771], [5.851, 1.961, 15.393], [6.759, 3.51, 17.966], [3.779, 2.27, 14.184], [3.826, 8.458, 19.729], [8.282, 4.468, 14.536], [2.734, 3.486, 12.165], [0.066, 1.252, 16.268], [2.247, 9.468, 19.76], [3.009, 7.943, 16.557], [2.08, 1.132, 13.955], [7.824, 7.261, 12.263], [3.952, 6.462, 15.046], [4.157, 4.305, 14.723], [5.613, 4.363, 19.723]]}, "structure_after_r2SCAN": {"cell_angstrom": [10.5, 10.5, 29.0], "elements": "O O Si O Si O O O O O Si Si O O O O O O O Si O O Si O O O O O Si O O O O Si O Si O Si O O Si O O O Si O O O Si O Si Si Si Si Si O O O O O O O O O Si Si Si Si O Si O Si O O O Hf O O O O O O O Hf Hf O O O O O Hf Hf O O O O O O Hf Hf O O Hf O Hf O O Hf Hf O Hf Hf O O Hf O Hf O O Hf O O O O O O Hf O Hf O O Hf O O O Hf O Hf Hf O O Hf Hf O O Ga O Ga O O O O Sm O Ga O O Ga O O Ga Sm O Ga", "tags": "11101100100001111100010011001010101110101001101101000000001100000111111121221212111222211121221111211111122112211222122221212222112211121122211211111111111111111111", "positions_angstrom": [[4.518, 2.358, 10.282], [10.348, 4.762, 9.716], [1.189, 0.744, 9.359], [2.556, 7.418, 8.781], [9.151, 1.001, 15.632], [5.937, 9.395, 15.272], [2.048, 0.667, 7.954], [3.734, 3.728, 6.02], [1.273, 9.69, 9.852], [0.396, 8.59, 7.736], [4.088, 7.032, 8.43], [5.14, 9.681, 6.901], [4.251, 5.845, 7.343], [7.975, 0.012, 16.263], [5.456, 0.474, 12.008], [9.946, 4.772, 14.744], [0.382, 7.278, 10.047], [0.435, 6.689, 16.481], [7.866, 5.01, 7.631], [4.957, 4.532, 6.705], [5.914, 10.472, 8.103], [8.378, 10.337, 9.138], [1.022, 4.642, 8.594], [4.654, 8.32, 7.641], [7.37, 1.572, 10.665], [6.347, 9.109, 10.281], [7.579, 8.41, 7.932], [7.849, 2.363, 8.371], [6.286, 0.16, 16.193], [9.134, 9.117, 5.859], [7.967, 7.31, 16.626], [1.551, 3.405, 7.682], [7.119, 4.205, 10.045], [1.189, 8.236, 9.084], [7.288, 8.936, 12.673], [10.194, 6.03, 10.8], [4.826, 8.286, 12.02], [7.139, 3.821, 8.451], [3.68, 6.029, 12.133], [9.204, 5.132, 5.488], [2.972, 3.012, 10.527], [6.347, 9.361, 5.826], [3.873, 10.435, 6.228], [2.392, 4.359, 9.696], [6.008, 9.398, 11.835], [7.524, 7.031, 5.745], [6.222, 5.936, 11.762], [10.173, 1.459, 9.457], [2.306, 0.413, 6.37], [2.038, 1.724, 10.292], [7.704, 5.474, 6.083], [7.001, 9.549, 8.926], [0.225, 5.644, 5.876], [2.143, 3.384, 6.14], [7.676, 8.526, 6.306], [5.615, 3.677, 7.922], [6.231, 4.824, 5.676], [2.024, 1.841, 5.637], [4.853, 6.711, 9.788], [0.553, 5.72, 12.156], [0.423, 7.21, 5.42], [0.58, 5.734, 7.47], [1.295, 9.807, 5.704], [1.266, 4.502, 5.311], [0.193, 8.676, 6.145], [4.834, 6.774, 11.4], [6.901, 4.414, 11.645], [8.528, 1.382, 9.467], [0.907, 8.72, 14.908], [8.501, 3.1, 17.599], [5.952, 3.154, 12.167], [5.83, 1.871, 11.161], [9.299, 6.309, 21.838], [0.543, -0.389, 20.035], [7.55, 9.062, 23.611], [5.802, 7.773, 23.232], [3.799, 1.915, 16.463], [2.304, 3.789, 21.648], [4.094, 5.077, 19.959], [4.053, 1.379, 23.67], [4.457, 2.769, 19.017], [4.865, 5.201, 17.149], [10.151, 9.358, 17.845], [9.306, 2.53, 23.236], [0.551, -0.055, 22.137], [5.807, 3.781, 21.651], [0.555, 1.379, 23.665], [2.245, 4.982, 17.968], [0.724, 4.787, 20.001], [7.586, -0.288, 19.915], [9.3, 7.774, 23.23], [1.402, 8.436, 16.851], [4.047, 9.063, 23.606], [7.551, 6.621, 23.658], [7.393, 7.803, 19.794], [2.294, 10.032, 17.916], [9.109, 7.443, 13.844], [1.956, 1.981, 18.832], [7.551, 5.19, 22.132], [5.378, 3.412, 16.443], [5.696, 7.426, 18.12], [9.067, 4.628, 17.721], [3.767, 6.546, 18.282], [8.704, 2.551, 15.978], [0.283, 5.714, 18.287], [4.048, 6.623, 23.658], [4.051, 3.818, 23.604], [3.766, 1.024, 18.216], [5.771, 9.016, 19.465], [0.547, 9.064, 23.602], [4.05, 5.192, 22.132], [2.476, 3.804, 19.547], [7.141, 5.024, 19.831], [7.555, 1.377, 23.673], [4.052, -0.055, 22.144], [0.553, 3.82, 23.599], [0.425, 0.752, 18.298], [5.805, 9.032, 21.653], [2.302, 6.312, 21.834], [5.806, 2.527, 23.238], [2.304, 1.059, 21.85], [6.825, 4.385, 15.487], [5.801, 6.306, 21.841], [6.482, 6.856, 14.128], [2.299, 9.035, 21.648], [9.304, 3.784, 21.648], [2.304, 2.531, 23.234], [5.804, 1.056, 21.856], [7.552, 8.219, 15.025], [9.443, 0.547, 14.113], [9.302, 1.06, 21.852], [7.553, -0.058, 22.145], [9.431, 2.042, 18.399], [9.441, 6.976, 18.989], [4.071, -0.081, 19.975], [2.3, 7.775, 23.227], [8.689, 6.47, 11.093], [9.128, 8.924, 19.598], [0.55, 5.194, 22.126], [7.556, 3.818, 23.606], [9.295, 9.035, 21.651], [7.5, 6.404, 18.375], [0.288, 6.475, 14.494], [0.552, 6.624, 23.654], [5.59, -0.016, 17.691], [0.713, -0.02, 14.373], [8.094, 4.442, 12.704], [2.236, 5.041, 12.586], [2.174, 5.784, 14.258], [1.648, 7.466, 18.759], [6.012, 1.542, 15.41], [6.912, 3.04, 17.945], [3.949, 1.87, 14.068], [3.966, 7.972, 19.726], [8.288, 4.227, 14.547], [2.858, 3.373, 12.117], [0.184, 0.807, 16.232], [2.391, 8.978, 19.755], [3.204, 7.486, 16.554], [2.169, 0.757, 13.833], [7.794, 7.035, 12.574], [4.396, 6.147, 14.973], [4.313, 3.93, 14.759], [5.755, 3.873, 19.718]]}, "notes_on_the_results": {"known_limit": "Where our DFT code holds a lanthanide's 4f shell in the core, it uses pslibrary's PAW files with an added f projector. That projector was set by agreement with VASP, so a repeat in VASP isn't wholly independent. "}, "run_times": ["melt and quench of 2 cells with the learned potential PET-MAD, 64 runs (164 atoms): 2,119 to 5,181 s each on 4 vCPUs (AMD EPYC, Intel Xeon).", "r²SCAN relaxation in our DFT code, 128 runs (164 atoms): 123 to 855 s each on 16 vCPUs (AMD EPYC, Intel Xeon).", "HSE06 single point in our DFT code, 4 runs (164 atoms): 440 to 937 s each on 16 vCPUs (AMD EPYC, Intel Xeon)."]}